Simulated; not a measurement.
{"material": "amorphous SiO₂/largely crystalline HfO₂ with an oxide layer of 75% Sc and 25% C", "family": "dipole layers between amorphous silica and largely crystalline hafnia", "design": {"dopant": "Sc", "codopant": "C", "share": 25}, "added_cations_1e14_per_cm2": {"C": 1.81, "Sc": 5.44}, "method": "Learned potentials made this structure. NEP89 quenched the two films, and PET-MAD relaxed them, and then, with every mass set to 25 u, melted the middle of the stack at 5000 K, held it at 3200 K for 4.5 ps, cooled it to 1400 K in 9 ps and then to 100 K, and relaxed it. r²SCAN at 500 eV (PAW, Γ point, dipole correction) then relaxed it for up to 12 steps, towards 0.12 eV/Å. Atoms tagged 0 stayed where the potentials put them, and those tagged 2 moved as one body. The undoped stacks' and crystalline oxides' values were calculated beforehand in the DFT code, with the same PAW files. A threshold shift is the vacuum step of a blank, which is the same stack with a layer of HfO₂, less this stack's. In trials with C alone, no chain of bonds joined the silica to the hafnia in 12 of 16 cells. The shift of such a cell is that of two separate faces with the oxide between them, and not of a bonded gate stack. About half of the carbon was free CO₂.", "check_against_measurements": "This method missed its check: for six elements, differences between mean shifts were 0.32 V off, where 0.25 was allowed and predicting no change gives 0.44. That supports a large change's direction, and not its size. The other quantities are unchecked. No measured shift was compared for C. Measured with Sc alone, in other stacks: −0.05 V for a whole film of its oxide, with fixed charge taken out (Adachi et al., ECS Transactions 11(4), 157, 2007).", "limits": "There is no silicon channel, gate metal or fixed charge, and the layer was put at the interface by hand. The potentials have no explicit long-range electrostatics. PET-MAD's energies favour large dipoles more than r²SCAN's do, so it probably exaggerates differences between layers. The slab's free faces can set its gap. The melt's height is fixed by an assumed volume for each oxide, which the added thickness mostly repeats.", "note": "This is one small glass. Its step scatters from glass to glass by 0.6 to 1.2 V, depending on the layer, so only the mean of many is a prediction. A state's shares are as the DFT code divides it among the atoms, and another division would give other shares.", "zero_of_the_shifts": "The blank only adds HfO₂ to HfO₂, which should shift nothing, yet its vacuum step lies 0.26 ± 0.05 V from that of the stack with no layer, for an unknown cause. So the zero of these shifts is unsure by about that much, and those from the blank were mostly more negative than the measured ones. This layer's mean shift is negative from the blank and positive from the stack with no layer, so the calculation doesn't show which way it moves a threshold.", "threshold_shift_of_all_cells_V": {"mean": -0.112, "standard_error": 0.085, "cells": 128, "mean_from_the_stack_with_no_layer": 0.152}, "r2SCAN": {"vacuum_step_hafnia_less_silica_eV": -0.442, "slab_gap_eV": 3.783, "highest_filled_state_shares": {"O": 0.96, "Si": 0.0, "Hf": 0.04, "Sc": 0.0, "C": 0.0}, "lowest_empty_state_shares": {"O": 0.31, "Si": 0.01, "Hf": 0.49, "Sc": 0.17, "C": 0.02}, "threshold_shift_V": -0.305, "largest_force_left_eV_per_angstrom": 0.883, "dopants": {"C": {"effective_coordination_number": 2.48, "oxygen_bond_angstrom": 1.223, "share_of_its_oxygens_on_Si": 0.0, "share_of_its_oxygens_on_Hf": 0.6}, "Sc": {"effective_coordination_number": 4.68, "oxygen_bond_angstrom": 2.065, "share_of_its_oxygens_on_Si": 0.27, "share_of_its_oxygens_on_Hf": 0.77}}, "Si_O_Si_bridges": 46, "oxygens_on_one_Si": 5, "O_O_bonds": 0}, "structure_from_the_learned_potentials": {"cell_angstrom": [10.5, 10.5, 29.0], "elements": "O Si Si O Si Si O O O O O O O O Si Si O Si O O Si O Si O O O O O O O O O Si Si Si Si O Si O O O O O O O O O Si Si Si O O Si O Si Si Si O O Si O Si O O O O O O O O Si O O O O Hf O Hf Hf O O Hf O O Hf O O O O O O O O O Hf O O O O Hf Hf O Hf Hf Hf O O Hf O Hf O O Hf Hf Hf O Hf O Hf Hf O Hf O O O O O O O O O O O O Hf O O Hf O O Hf Hf O O Sc O O Sc Sc O O C Sc O O O O C O O O O Sc O Sc", "tags": "001111010100100111101010100001111000001110011111100001000101111000001001212112212111211222221112121212211222212222211212111111122121111222211212111111111111111111111", "positions_angstrom": [[3.792, 8.636, 7.713], [7.759, 6.128, 5.98], [9.89, 1.184, 9.511], [7.468, 6.004, 13.595], [0.039, 8.716, 9.007], [1.353, 8.36, 11.784], [2.529, 9.743, 5.784], [4.252, 4.946, 9.957], [0.84, 8.974, 7.587], [9.598, 7.379, 9.021], [9.82, 1.981, 8.115], [0.315, 0.647, 6.095], [1.102, 8.458, 10.193], [5.934, 2.507, 5.689], [5.158, 8.145, 8.454], [5.583, 1.291, 11.917], [8.717, 1.957, 10.289], [3.166, 1.136, 9.125], [4.85, 2.757, 11.771], [5.305, 6.587, 8.072], [0.824, 0.609, 13.283], [7.894, 6.068, 7.591], [4.136, 4.217, 11.443], [7.062, 10.428, 5.643], [6.635, 3.242, 9.651], [6.581, 5.103, 5.531], [7.075, 1.338, 7.841], [5.059, 8.904, 5.406], [7.426, 7.683, 5.571], [5.015, 8.472, 10.054], [4.719, 10.363, 12.158], [6.184, 0.903, 10.446], [8.082, 3.446, 10.401], [0.003, 4.905, 6.118], [1.467, 10.311, 6.868], [2.9, 5.617, 5.913], [6.392, 8.9, 7.711], [5.436, 4.038, 5.997], [2.53, 4.039, 11.787], [3.058, 8.369, 11.924], [0.701, 1.438, 10.379], [0.161, 3.307, 5.965], [8.515, 2.015, 5.792], [8.183, 3.54, 12.065], [1.287, 0.222, 14.779], [0.713, 9.676, 12.486], [2.83, 2.441, 10.03], [9.576, 3.053, 12.838], [6.104, 1.765, 9.062], [7.073, 1.446, 6.223], [10.377, 5.223, 7.717], [4.625, 1.343, 8.421], [3.629, 8.592, 6.077], [8.764, 4.809, 9.771], [6.535, 8.962, 6.072], [9.963, 1.967, 6.495], [4.356, 5.309, 8.336], [2.929, 1.752, 16.689], [9.2, 5.596, 5.397], [1.648, 2.538, 11.248], [3.186, 10.329, 10.083], [4.048, 9.372, 11.032], [9.682, 10.078, 9.306], [1.372, 5.433, 5.445], [4.016, 4.548, 5.326], [2.956, 5.472, 7.538], [5.168, 4.098, 7.612], [2.117, 0.875, 7.942], [9.891, 1.488, 13.246], [3.246, 7.139, 5.505], [9.157, 5.873, 8.57], [3.772, 6.839, 17.876], [4.247, 7.48, 23.674], [0.318, 1.222, 19.368], [0.75, 10.294, 23.63], [5.733, 3.079, 19.115], [2.637, 9.995, 18.063], [0.749, 3.675, 22.14], [4.25, 8.926, 22.152], [8.336, 8.151, 13.533], [6.001, 5.09, 21.658], [9.571, 3.101, 19.098], [4.3, 1.152, 19.685], [6.129, 4.89, 18.328], [4.248, 3.674, 22.142], [6.124, 8.548, 18.029], [7.204, 3.708, 15.402], [6.001, 10.339, 21.668], [0.748, 5.04, 23.615], [7.747, 10.294, 23.629], [7.751, 5.041, 23.615], [2.499, 5.088, 21.659], [6.511, 1.204, 18.308], [4.158, 8.973, 20.016], [2.343, 0.602, 19.702], [7.746, 2.236, 23.67], [9.289, 4.902, 18.217], [7.746, 7.481, 23.673], [4.163, 2.862, 15.167], [5.998, 6.336, 23.245], [5.547, 4.132, 14.477], [4.247, 2.234, 23.673], [0.749, 8.928, 22.155], [2.688, 9.974, 15.966], [7.862, 8.703, 17.112], [2.5, 2.56, 21.857], [9.499, 7.813, 21.863], [7.749, 8.927, 22.153], [9.498, 10.34, 21.673], [5.703, 6.42, 17.287], [5.998, 7.813, 21.862], [2.498, 10.341, 21.67], [9.498, 6.335, 23.245], [9.497, 1.093, 23.254], [2.498, 6.336, 23.245], [7.699, 9.552, 20.042], [5.795, 10.15, 19.498], [0.749, 2.236, 23.669], [9.634, 9.973, 19.489], [5.998, 1.089, 23.251], [0.775, 3.729, 20.001], [10.475, 6.48, 18.156], [1.861, 4.965, 17.619], [4.429, 10.427, 15.39], [8.891, 10.496, 17.71], [6.416, 1.302, 13.274], [1.376, 6.586, 19.634], [9.498, 2.561, 21.859], [4.253, 10.292, 23.626], [1.381, 7.864, 17.329], [4.25, 5.04, 23.615], [9.341, 8.095, 18.479], [1.024, 9.271, 19.997], [4.706, 2.965, 17.289], [2.586, 8.057, 18.983], [9.499, 5.088, 21.657], [5.997, 2.561, 21.858], [7.747, 3.675, 22.14], [2.499, 7.814, 21.862], [4.13, 3.812, 20.019], [2.151, 6.303, 16.178], [2.498, 1.091, 23.252], [7.557, 6.844, 16.495], [0.749, 7.48, 23.674], [5.894, 10.003, 14.227], [5.544, 8.134, 13.726], [7.734, 3.138, 19.913], [9.023, 4.492, 16.08], [4.021, 7.061, 13.752], [4.778, 5.117, 12.682], [0.036, 6.021, 16.115], [7.837, 7.106, 13.571], [7.753, 1.315, 16.722], [2.955, 8.059, 15.211], [0.891, 6.949, 12.381], [4.964, 5.734, 15.484], [1.934, 1.581, 12.569], [3.9, 2.485, 16.418], [0.28, 3.494, 11.772], [9.905, 4.089, 14.067], [2.436, 5.535, 14.351], [7.35, 10.07, 15.697], [2.398, 4.776, 19.524], [9.182, 2.673, 17.116], [1.085, 5.112, 13.033]]}, "structure_after_r2SCAN": {"cell_angstrom": [10.5, 10.5, 29.0], "elements": "O Si Si O Si Si O O O O O O O O Si Si O Si O O Si O Si O O O O O O O O O Si Si Si Si O Si O O O O O O O O O Si Si Si O O Si O Si Si Si O O Si O Si O O O O O O O O Si O O O O Hf O Hf Hf O O Hf O O Hf O O O O O O O O O Hf O O O O Hf Hf O Hf Hf Hf O O Hf O Hf O O Hf Hf Hf O Hf O Hf Hf O Hf O O O O O O O O O O O O Hf O O Hf O O Hf Hf O O Sc O O Sc Sc O O C Sc O O O O C O O O O Sc O Sc", "tags": "001111010100100111101010100001111000001110011111100001000101111000001001212112212111211222221112121212211222212222211212111111122121111222211212111111111111111111111", "positions_angstrom": [[3.792, 8.636, 7.713], [7.759, 6.128, 5.98], [9.841, 1.146, 9.488], [7.977, 6.178, 13.267], [0.006, 8.728, 8.977], [1.355, 8.436, 11.702], [2.529, 9.743, 5.784], [4.248, 5.027, 9.935], [0.84, 8.974, 7.587], [9.604, 7.37, 9.029], [9.82, 1.981, 8.115], [0.315, 0.647, 6.095], [1.12, 8.562, 10.114], [5.934, 2.507, 5.689], [5.158, 8.145, 8.454], [5.444, 1.369, 11.792], [8.676, 1.942, 10.253], [3.149, 1.209, 9.09], [4.56, 2.597, 11.257], [5.305, 6.587, 8.072], [0.864, 0.703, 13.179], [7.894, 6.068, 7.591], [4.088, 4.165, 11.325], [7.062, 10.428, 5.643], [6.617, 3.248, 9.625], [6.581, 5.103, 5.531], [7.075, 1.338, 7.841], [5.059, 8.904, 5.406], [7.426, 7.683, 5.571], [5.024, 8.507, 10.04], [4.767, 10.375, 12.12], [6.249, 0.884, 10.445], [8.067, 3.443, 10.359], [0.003, 4.905, 6.118], [1.467, 10.311, 6.868], [2.9, 5.617, 5.913], [6.392, 8.9, 7.711], [5.436, 4.038, 5.997], [2.482, 4.08, 11.619], [3.046, 8.406, 11.809], [0.645, 1.333, 10.375], [0.161, 3.307, 5.965], [8.515, 2.015, 5.792], [8.162, 3.541, 12.01], [1.363, 0.317, 14.658], [0.751, 9.756, 12.421], [2.601, 2.571, 9.766], [9.595, 3.122, 12.714], [6.106, 1.758, 9.06], [7.073, 1.446, 6.223], [10.377, 5.223, 7.717], [4.625, 1.343, 8.421], [3.629, 8.592, 6.077], [8.745, 4.811, 9.75], [6.535, 8.962, 6.072], [9.963, 1.967, 6.495], [4.356, 5.309, 8.336], [2.911, 2.294, 16.928], [9.2, 5.596, 5.397], [1.574, 2.568, 11.09], [3.22, 10.473, 10.128], [4.043, 9.41, 10.988], [9.586, 10.053, 9.242], [1.372, 5.433, 5.445], [4.016, 4.548, 5.326], [2.956, 5.472, 7.538], [5.168, 4.098, 7.612], [2.117, 0.875, 7.942], [9.916, 1.577, 13.198], [3.246, 7.139, 5.505], [9.157, 5.873, 8.57], [4.164, 6.896, 17.785], [4.64, 7.88, 22.932], [0.618, 1.537, 18.648], [1.143, 10.694, 22.887], [6.166, 3.239, 18.552], [3.039, 10.223, 17.546], [1.142, 4.074, 21.397], [4.643, 9.326, 21.41], [8.69, 8.384, 13.171], [6.394, 5.489, 20.915], [9.993, 3.364, 18.523], [4.765, 1.489, 18.993], [6.572, 4.979, 17.595], [4.641, 4.074, 21.399], [6.454, 8.792, 17.357], [7.414, 3.51, 15.073], [6.394, 10.739, 20.925], [1.141, 5.44, 22.872], [8.14, 10.694, 22.886], [8.144, 5.441, 22.872], [2.892, 5.488, 20.916], [6.941, 1.475, 17.607], [4.61, 9.267, 19.343], [2.755, 1.154, 18.852], [8.139, 2.636, 22.928], [9.572, 5.211, 17.706], [8.139, 7.881, 22.93], [3.699, 2.936, 14.945], [6.391, 6.736, 22.502], [5.579, 3.766, 14.43], [4.64, 2.634, 22.93], [1.142, 9.328, 21.412], [2.757, 9.764, 15.579], [8.19, 8.904, 16.439], [2.893, 2.96, 21.115], [9.892, 8.213, 21.12], [8.142, 9.327, 21.411], [9.891, 10.74, 20.93], [5.971, 6.595, 16.828], [6.391, 8.213, 21.119], [2.891, 10.74, 20.928], [9.891, 6.735, 22.502], [9.89, 1.493, 22.511], [2.891, 6.736, 22.502], [8.075, 9.862, 19.292], [6.188, 10.428, 18.767], [1.142, 2.636, 22.926], [10.0, 10.279, 18.751], [6.391, 1.489, 22.509], [1.227, 4.053, 19.29], [10.767, 6.743, 17.673], [2.051, 5.243, 17.005], [4.445, 10.538, 15.194], [9.313, 10.674, 16.913], [6.001, 1.773, 13.256], [1.649, 6.878, 19.092], [9.891, 2.961, 21.116], [4.646, 10.692, 22.884], [1.816, 8.146, 16.791], [4.643, 5.44, 22.872], [9.664, 8.356, 17.829], [1.327, 9.579, 19.305], [5.02, 3.131, 16.647], [2.941, 8.351, 18.592], [9.892, 5.488, 20.914], [6.39, 2.961, 21.116], [8.14, 4.075, 21.397], [2.892, 8.214, 21.12], [4.533, 4.122, 19.294], [2.155, 6.46, 15.514], [2.892, 1.491, 22.51], [7.845, 6.964, 15.974], [1.142, 7.88, 22.931], [5.889, 10.081, 14.038], [5.792, 8.2, 13.476], [8.123, 3.399, 19.273], [9.042, 4.806, 15.721], [4.495, 6.838, 13.481], [4.968, 4.782, 12.575], [0.171, 6.407, 15.532], [8.302, 7.294, 13.226], [8.174, 1.602, 16.009], [3.311, 8.013, 14.707], [0.774, 7.054, 12.238], [5.255, 5.7, 15.106], [1.943, 1.686, 12.444], [3.841, 2.753, 16.22], [0.218, 3.515, 11.544], [10.006, 4.215, 13.844], [2.628, 5.61, 13.793], [7.541, 10.289, 15.109], [2.882, 5.186, 18.812], [9.524, 2.989, 16.593], [1.077, 5.192, 12.734]]}, "run_times": ["melt and quench of 2 cells with the learned potential PET-MAD, 64 runs (165 atoms): 2,082 to 5,912 s each on 4 vCPUs (AMD EPYC, Intel Xeon).", "r²SCAN relaxation, 128 runs (165 atoms): 123 to 1,053 s each on 16 vCPUs (AMD EPYC, Intel Xeon).", "HSE06 single point, 4 runs (165 atoms): 531 to 640 s each on 16 vCPUs (AMD EPYC, Intel Xeon)."]}